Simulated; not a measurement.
{"formula": "Ac2H2SeS", "space_group": "P-3m1", "property": "relaxed structure and formation energy", "method": {"name": "r²SCAN", "program": "dft", "known_error": "On compounds other than oxides and halides in our tests, it missed measured formation enthalpies by 0.06 eV per atom and volumes by 1.6% on average."}, "notes": ["A learned potential took the relaxation's first steps, and DFT finished it. No distortion of lower symmetry was looked for, except any that an order of spins or orbitals brings, so the crystal may be unstable against one.", "The values with spin–orbit coupling rest on a further run, with no atom moved. All the others leave it out.", "The hull is built from a list of measured and predicted phases of these elements, in the same method. Most of those were relaxed by a learned potential and then loosely by DFT, which in a few left the potential's cell as it was.", "The formation energy leaves out zero-point energy, which matters with so much hydrogen.", "Our list of phases has no other structure of this formula, so none was compared.", "Actinium has no stable isotope, so this crystal is radioactive.", "The gap in r²SCAN is typically 20 to 30% too narrow, by our tests."], "values": {"formation_energy_eV_per_atom": -1.802, "energy_above_hull_meV_per_atom": 1, "cohesive_energy_eV_per_atom": 4.67, "band_gap_eV": 2.91, "gap_is_direct": false, "least_direct_gap_eV": 3.01, "density_g_per_cm3": 7.4, "volume_Å3_per_atom": 21.21, "magnetic_order": "none", "formation_energy_with_spin_orbit_eV_per_atom": -1.798, "band_gap_with_spin_orbit_eV": 2.85, "least_direct_gap_with_spin_orbit_eV": 2.97, "dimensions_of_bonding": 3, "is_polar": false, "nearest_neighbours_Å": {"Ac–H": 2.46, "H–S": 3.13, "Ac–Se": 3.23}, "neighbours": {"Ac": "3 H at 2.46 Å, 3 S at 3.14 Å and 3 Se at 3.23 Å", "H": "3 Ac at 2.46 Å", "Se": "6 Ac at 3.23 Å", "S": "6 H at 3.13 Å and 6 Ac at 3.14 Å"}, "lowest_mixture_of_other_formulas": [{"formula": "AcHS", "space_group": "P6_3/mmc", "share_of_atoms": 0.5, "formation_energy_eV_per_atom": -1.843, "structure_is_from": "Alexandria"}, {"formula": "AcHSe", "space_group": "P6_3/mmc", "share_of_atoms": 0.5, "formation_energy_eV_per_atom": -1.763, "structure_is_by_analogy": true}], "energy_above_that_mixture_meV_per_atom": 1}, "structure": {"cell": {"a": 4.267, "c": 8.074}, "sites": [["Ac", "2d", "1/3", "2/3", 0.2589], ["H", "2d", "1/3", "2/3", 0.7398], ["Se", "1a", 0, 0, 0], ["S", "1b", 0, 0, 0.5]], "relaxed_in": "r²SCAN", "before_relaxation": {"source": "a calculated one from the Alexandria database", "space_group": "P-3m1", "cell": {"a": 4.264, "c": 8.032}, "sites": [["Ac", "2d", "1/3", "2/3", 0.2593], ["H", "2d", "1/3", "2/3", 0.7404], ["Se", "1a", 0, 0, 0], ["S", "1b", 0, 0, 0.5]]}}, "notes_on_the_results": {"notes": ["Through its 3 H, 3 Se and 3 S, Ac shares faces with 6 Ac, edges with 6 Ac, and corners with 6 Ac.", "The formation energy is relative to fcc Ac, H₂ molecules, trigonal Se and orthorhombic S₈.", "No moments survive from a start with parallel spins.", "The band gap is indirect, from A to Γ. The least direct gap lies at Γ."]}, "run_times": {"relaxation_and_ground_state": ["The learned potential PET-MAD, first guess at the structure, which DFT may not use (6 atoms): 11 s on 4 vCPUs (AMD EPYC).", "r²SCAN single point, 3 runs (6 atoms): from 5 s (75 k-points) to 17 s (81 k-points, spin-polarised) on 4 vCPUs (Intel Xeon), summing to 36 s.", "r²SCAN relaxation (6 atoms, 81 k-points, 6 steps): 25 s on 4 vCPUs (Intel Xeon).", "r²SCAN single point with band energies, 2 runs (6 atoms, 81 k-points): 10 s (bands at 7 k-points) and 18 s (bands at 69 k-points) on 4 vCPUs (Intel Xeon).", "r²SCAN+SOC single point with band energies (6 atoms, 75 k-points, bands at 8 k-points): 39 s on 4 vCPUs (Intel Xeon).", "Together these used 9.3 vCPU-minutes."]}}